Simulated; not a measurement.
{"formula": "LaNi3", "space_group": "R-3m", "property": "plasma frequency and Fermi velocity", "method": {"name": "r²SCAN", "program": "The DFT code and BoltzTraP2 26.3.1", "known_error": "In our tests on 28 metals, its plasma frequencies missed the measured ones by 13% in the median and were mostly too high, most of all in the magnets Fe and FeSn, at 1.7 and 2.6 times the measured."}, "notes": ["BoltzTraP2 interpolated the bands from 819 irreducible k-points. The sums over the Fermi surface are at 300 K, without spin–orbit coupling. The plasma frequency is Drude's, unscreened. All electrons are taken to have one mean free path λ, which isn't calculated. Correlations that make electrons heavier are left out.", "These are the figures of the magnetic order that is given, and can change much with that order.", "The remaining notes are on the crystal's structure and ground state.", "A crystal with this formula and space group has been made, but this one began from another, predicted structure, and needn't have the same arrangement of atoms."], "caution": "The crystal's structure or ground state is in some doubt; see the notes after the results.", "structure": {"cell": {"a": 4.102, "c": 14.097}, "sites": [["La", "3a", 0, 0, 0], ["Ni", "3b", 0, 0, 0.5], ["Ni", "6c", 0, 0, 0.1877]], "relaxed_in": "r²SCAN", "starting_structure": "a calculated one from the Alexandria database"}, "values": {"plasma_frequency_eV": 4.38, "rms_fermi_velocity_1e5_m_per_s": 3.72, "resistivity_times_mean_free_path_1e-16_ohm_m2": 10.6, "lowest_plasma_frequency_eV": 2.69, "highest_plasma_frequency_eV": 5.01, "resistivity_times_mean_free_path_along_best_axis_1e-16_ohm_m2": 8.14, "resistivity_times_mean_free_path_along_worst_axis_1e-16_ohm_m2": 27.0, "spin_polarisation_of_current_percent": 21}, "ground_state": {"method": "r²SCAN", "program": "dft", "energy_above_hull_meV_per_atom": 23, "magnetic_order": "ferromagnetic", "kind_of_order_is_decided_in_this_method": false}, "notes_on_the_results": {"notes": ["The plasma frequency is 5.01 eV in the ab plane and 2.69 along c, with a root mean square of 4.38.", "The resistivity times λ is 8.14 × 10⁻¹⁶ Ω m² in the ab plane and 27.0 along c, with a harmonic mean of 10.6.", "The mean plasma frequency is 3.40 eV for the majority spin and 2.75 eV for the minority spin, which add in squares. In these sums the two spins have 0.31 and 0.59 states per eV and atom, with root-mean-square velocities of 4.94 and 2.89 × 10⁵ m/s. With one relaxation time, the current's spin polarisation is 21%, in favour of the majority spin.", "The remaining notes are on the crystal's structure and ground state.", "Another structure of this formula, a measured one (COD 1539220) in space group R-3m too but with its atoms arranged differently, lies 16 meV per atom below the crystal.", "The magnetic order is undecided, since the lowest states are too close to rank with confidence. DFT often gives a metal weak moments that the real one lacks, so this one's may not be real."]}, "run_times": {"this_property": ["r²SCAN single point with band energies, 5 runs (4 atoms, 4,000 k-points, spin-polarised): from 11 s (bands at 819 k-points) to 32 s (bands at 146 k-points) on 16 vCPUs, summing to 98 s.", "BoltzTraP2, band interpolation and Boltzmann transport, 3 runs (4 atoms, 9 bands): from 8 s (146 irreducible k-points) to 10 s (819 irreducible k-points) on 4 vCPUs (Intel Xeon), summing to 26 s.", "Together these used 28 vCPU-minutes."]}}